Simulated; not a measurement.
{"formula": "RhPd2Zn5", "space_group": "I4/mmm", "property": "optical response and colour of a metal", "method": {"name": "r²SCAN", "program": "dft", "known_error": "In our tests on 21 metals, its reflectance near 633 nm missed the measured one by 4 percentage points in the median, but by 19 to 28 in copper, TiN and AuAl₂, and in an earlier test by 38 in VN."}, "notes": ["The spectrum is that of independent particles, without local fields or spin–orbit coupling. The free electrons' damping isn't calculated, but taken as 0.1 eV. The transitions between bands are smeared by 0.1 eV, and their lifetimes, which would smooth peaks and dips, are left out.", "A reflectance is a flat surface's at normal incidence, and the colour is that of its mirror reflection in daylight. They and ε are means over polarisations. The film is free-standing and has that mean ε, and the sunlight is AM1.5G. The sphere is far smaller than the wavelength, and a value for a range is a mean over photon energy. The dip is the lowest clear local minimum from 390 to 750 nm, and its place is only rough.", "The lowest plasmon is taken as the first energy at which ε₁ rises through zero with an ε₂ under 2, or under 5 if that zero is sharp. The strongest peak of energy loss can lie far higher. Over 8 eV ε₁ often grazes zero, so the plasmon can be many eV wide, and another zero could have counted. Its energy hasn't been tested against measurement."], "values": {"unscreened_plasma_energy_of_free_electrons_eV": 5.56, "polarisation_of_plasmon_and_onset": "none, as they are those of the mean ε", "lowest_plasmon_eV": 13.69, "interband_onset_eV": null, "reflectance_percent": {"450 nm": 40, "550 nm": 57, "633 nm": 63, "650 nm": 64}, "permittivity_at_633_nm": {"ε1": -8.9, "ε2": 14}, "dip_in_reflectance": {"wavelength_nm": 430, "reflectance_percent": 39}, "interband_ε2": {"0.5 eV": 77, "0.75 eV": 45, "1 eV": 30, "1.25 eV": 29, "1.5 eV": 24, "2 eV": 13, "3 eV": 9.4, "5 eV": 7.3}, "plasmonic_quality_−ε1/ε2_at_633_nm": 0.64, "colour_CIELAB": {"L*": 80, "a*": 0, "b*": 16, "C*": 16}, "sunlight_absorbed_by_an_opaque_piece_percent": 36, "daylight_through_a_10_nm_film_percent": 35, "width_of_hyperbolic_range_eV": 0.0, "absorption_of_a_small_sphere_in_water_um2_per_um3": {"400 to 700 nm": 22, "700 to 1350 nm": 5.0}, "mean_interband_ε2_from_800_to_2500_nm": 38}, "structure": {"cell": {"a": 3.883, "c": 14.625}, "sites": [["Rh", "2a", 0, 0, 0], ["Pd", "4e", 0, 0, 0.246], ["Zn", "2b", 0, 0, 0.5], ["Zn", "8g", 0, 0.5, 0.1269]], "relaxed_in": "r²SCAN", "starting_structure": "a calculated one from the Alexandria database"}, "ground_state": {"method": "r²SCAN", "program": "dft", "energy_above_hull_meV_per_atom": 40, "magnetic_order": "none"}, "notes_on_the_results": {"notes": ["The free electrons' plasma energy is 5.56 eV (5.6 across c and 5.5 along c). The mean ε₁ first rises through zero at 2.78 eV, but with an ε₂ of 8.8 that is too damped to count as a plasmon. The lowest zero that is sharp, or has little loss, is the plasmon at 13.69 eV.", "Up to 8 eV, the mean ε₂ of the transitions between bands has local peaks of 78 at 0.5 eV and 12 at 4.3 eV. It is already over 1 at 0.3 eV, the lowest energy that is looked at, so no onset is given. A clear window, in which it stays under 1 just above the plasmon, is looked for only where the plasmon lies under 5 eV.", "At 633 nm, by axis, ε is −6.3 + 13i across c and −14 + 15i along c. Depending on the polarisation, it reflects 59% across c and 72% along c, a contrast of 13 points.", "The absorption of a small sphere of it in water has no strong, clear peak between 0.5 and 5 eV, but rises to 69 μm² per μm³ by 5 eV. The sphere's plasmon needs ε₁ near −3.5 and a small ε₂.", "From 2.67 eV to 4.28 eV, ε₁ is negative for one polarisation and positive for another. But to count as hyperbolic it has to be larger in size than ε₂ in both, and no such range is 0.05 eV wide. Within that stretch it comes nearest at 3.48 eV, where ε is 4.4 + 9.9i across c and −3.5 + 11i along c."]}, "run_times": {"this_property": ["r²SCAN single point with independent-particle optics (8 atoms, 512 k-points, 108 bands, k·p interpolation between the k-points): 73 s on 4 vCPUs (AMD EPYC)."]}}